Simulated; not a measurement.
{"material": "amorphous SiO₂/largely crystalline HfO₂ with an oxide layer of Pb", "family": "dipole layers between amorphous silica and largely crystalline hafnia", "design": {"dopant": "Pb", "codopant": null, "share": 50}, "added_cations_1e14_per_cm2": {"Pb": 7.26}, "method": "Learned potentials made this structure. NEP89 quenched the two films, and PET-MAD relaxed them, and then, with every mass set to 25 u, melted the middle of the stack at 5000 K, held it at 3200 K for 4.5 ps, cooled it to 1400 K in 9 ps and then to 100 K, and relaxed it. r²SCAN at 500 eV (PAW, Γ point, dipole correction) then relaxed it for up to 12 steps, towards 0.12 eV/Å. Atoms tagged 0 stayed where the potentials put them, and those tagged 2 moved as one body. The undoped stacks' and crystalline oxides' values were calculated beforehand in the DFT code, with the same PAW files. A threshold shift is the vacuum step of a blank, which is the same stack with a layer of HfO₂, less this stack's.", "check_against_measurements": "This method missed its check: for six elements, differences between mean shifts were 0.32 V off, where 0.25 was allowed and predicting no change gives 0.44. That supports a large change's direction, and not its size. The other quantities are unchecked. No measured shift was compared for Pb.", "limits": "There is no silicon channel, gate metal or fixed charge, and the layer was put at the interface by hand. The potentials have no explicit long-range electrostatics. PET-MAD's energies favour large dipoles more than r²SCAN's do, so it probably exaggerates differences between layers. The slab's free faces can set its gap. The melt's height is fixed by an assumed volume for each oxide, which the added thickness mostly repeats.", "note": "This is one small glass. Its step scatters from glass to glass by 0.6 to 1.2 V, depending on the layer, so only the mean of many is a prediction. A state's shares are as the DFT code divides it among the atoms, and another division would give other shares.", "zero_of_the_shifts": "The blank only adds HfO₂ to HfO₂, which should shift nothing, yet its vacuum step lies 0.26 ± 0.05 V from that of the stack with no layer, for an unknown cause. So the zero of these shifts is unsure by about that much, and those from the blank were mostly more negative than the measured ones.", "threshold_shift_of_all_cells_V": {"mean": -0.876, "standard_error": 0.071, "cells": 128, "mean_from_the_stack_with_no_layer": -0.611}, "r2SCAN": {"vacuum_step_hafnia_less_silica_eV": -0.951, "slab_gap_eV": 3.496, "highest_filled_state_shares": {"O": 0.7, "Si": 0.02, "Hf": 0.01, "Pb": 0.27}, "lowest_empty_state_shares": {"O": 0.41, "Si": 0.01, "Hf": 0.09, "Pb": 0.49}, "threshold_shift_V": -0.634, "largest_force_left_eV_per_angstrom": 0.079, "dopants": {"Pb": {"effective_coordination_number": 3.62, "oxygen_bond_angstrom": 2.367, "share_of_its_oxygens_on_Si": 0.38, "share_of_its_oxygens_on_Hf": 0.73}}, "Si_O_Si_bridges": 44, "oxygens_on_one_Si": 8, "O_O_bonds": 0}, "structure_from_the_learned_potentials": {"cell_angstrom": [10.5, 10.5, 30.0], "elements": "O O Si O O O O Si O O O Si O O O Si O Si Si O O O O O O O Si O Si Si O O O Si O O Si O Si O Si O O O O Si O O Si O Si O O O O Si O O Si O O Si Si O O Si Si O Si Si O O O Hf O Hf O Hf Hf Hf Hf Hf O O O O O Hf O O O O O O O Hf O Hf O Hf O Hf O O Hf O Hf O Hf O O O Hf O O O O Hf O O O O O Hf O Hf Hf O O O Hf O Hf O O O O Hf O Hf O O O O Pb O O Pb O Pb Pb O Pb O Pb O Pb O O Pb", "tags": "0111011001111001111101001101100101010000011001100000110001111011000011011112221212222212111212112221222111221211112221221212112112111111222221211111111111111111", "positions_angstrom": [[8.967, 6.445, 8.372], [7.716, 0.974, 13.198], [0.86, 3.33, 13.504], [4.996, 6.749, 9.943], [9.405, 0.626, 8.258], [8.002, 5.689, 12.562], [9.366, 4.937, 10.522], [9.169, 3.607, 6.503], [5.308, 5.463, 5.545], [4.799, 4.244, 14.27], [8.194, 8.317, 12.918], [7.556, 7.167, 12.019], [1.921, 9.9, 12.403], [7.286, 8.563, 8.136], [1.901, 3.538, 7.785], [1.491, 1.864, 11.002], [8.407, 0.686, 10.675], [2.003, 4.322, 9.172], [9.609, 0.099, 9.746], [2.716, 9.51, 9.842], [4.008, 9.13, 7.625], [3.586, 4.709, 9.343], [6.119, 5.39, 7.977], [0.86, 5.498, 9.046], [3.378, 7.808, 11.766], [8.082, 3.132, 11.783], [3.455, 10.267, 8.621], [5.548, 6.33, 15.794], [3.03, 9.337, 11.435], [6.698, 5.622, 6.426], [3.082, 10.198, 5.463], [0.527, 0.737, 10.298], [2.336, 0.606, 7.797], [7.558, 1.609, 11.74], [7.866, 4.524, 6.078], [0.815, 1.99, 12.505], [9.377, 0.523, 6.632], [7.292, 7.122, 6.07], [1.704, 3.716, 6.183], [3.676, 7.601, 5.33], [1.979, 0.696, 6.202], [4.476, 10.141, 11.561], [5.931, 7.263, 12.292], [3.804, 6.419, 7.509], [4.608, 0.813, 9.143], [3.498, 4.987, 13.559], [5.975, 1.732, 11.239], [8.884, 2.026, 6.179], [8.414, 7.812, 9.047], [9.402, 3.874, 8.089], [4.685, 5.792, 8.7], [0.396, 0.261, 6.054], [1.386, 3.321, 10.296], [2.329, 3.924, 13.163], [2.661, 4.949, 5.62], [9.754, 5.168, 8.993], [0.123, 4.007, 5.821], [10.136, 4.289, 13.04], [5.268, 4.714, 15.779], [4.084, 5.398, 12.098], [7.743, 7.308, 10.429], [7.172, 8.71, 6.502], [8.912, 4.48, 11.985], [3.121, 1.707, 11.083], [8.358, 9.813, 6.133], [4.127, 9.036, 6.008], [3.829, 6.07, 5.927], [2.122, 2.226, 5.626], [4.589, 6.792, 11.51], [4.596, 1.06, 10.762], [5.762, 9.239, 5.836], [9.515, 8.956, 9.566], [3.98, 4.227, 16.676], [7.31, 3.197, 18.453], [0.776, 8.295, 17.266], [3.862, 9.351, 23.136], [0.36, 5.47, 24.616], [2.109, 1.515, 24.239], [2.378, 9.591, 16.898], [7.357, 4.107, 23.146], [5.434, 5.37, 20.543], [2.11, 6.767, 24.244], [9.1, 5.518, 22.664], [7.362, 7.915, 24.67], [9.098, 0.267, 22.652], [0.36, 7.913, 24.666], [3.794, 9.578, 21.019], [0.359, 4.104, 23.141], [7.918, 1.902, 19.913], [7.208, 7.406, 17.587], [5.519, 4.159, 18.972], [5.612, 8.237, 22.855], [6.639, 3.972, 16.246], [2.109, 5.516, 22.66], [2.182, 9.462, 19.051], [0.223, 8.309, 19.177], [7.357, 2.662, 24.668], [7.359, 9.353, 23.136], [9.106, 2.991, 22.852], [7.395, 8.42, 19.265], [9.109, 8.237, 22.852], [0.358, 9.352, 23.137], [7.354, 0.22, 24.61], [0.384, 1.353, 19.863], [3.851, 2.75, 18.198], [0.344, 9.487, 20.976], [9.105, 1.516, 24.238], [5.608, 2.99, 22.854], [2.045, 0.394, 20.525], [5.611, 5.519, 22.662], [5.901, 7.302, 20.126], [8.995, 4.382, 18.67], [9.254, 5.341, 20.397], [0.792, 6.464, 19.736], [3.861, 0.217, 24.609], [2.111, 2.988, 22.849], [0.36, 2.66, 24.661], [9.147, 0.442, 20.481], [5.607, 0.268, 22.65], [3.86, 7.912, 24.666], [8.42, 2.13, 17.117], [2.11, 8.238, 22.852], [8.928, 7.244, 19.855], [5.611, 6.766, 24.248], [7.447, 9.687, 20.96], [5.408, 8.242, 16.629], [5.607, 1.513, 24.239], [7.374, 4.638, 20.919], [3.875, 4.176, 21.109], [0.351, 0.22, 24.609], [4.065, 8.253, 19.537], [2.28, 4.018, 18.734], [2.101, 5.037, 20.408], [5.699, 1.897, 17.843], [0.319, 4.224, 21.045], [1.386, 10.318, 15.33], [7.356, 5.47, 24.626], [9.108, 6.768, 24.248], [3.856, 2.66, 24.668], [3.86, 4.104, 23.143], [2.107, 0.265, 22.656], [3.556, 6.466, 20.16], [3.859, 5.47, 24.618], [3.536, 7.712, 17.576], [2.188, 5.901, 16.634], [2.904, 6.111, 14.527], [0.877, 2.821, 15.021], [6.785, 1.672, 15.758], [9.097, 9.653, 18.897], [2.879, 1.47, 14.895], [0.051, 10.092, 13.522], [3.372, 1.674, 19.877], [5.654, 0.881, 20.424], [2.811, 1.253, 17.192], [8.013, 6.835, 15.612], [4.098, 9.547, 15.833], [6.335, 9.628, 13.466], [6.934, 8.835, 15.47], [5.55, 9.27, 18.484], [0.09, 2.656, 17.666]]}, "structure_after_r2SCAN": {"cell_angstrom": [10.5, 10.5, 30.0], "elements": "O O Si O O O O Si O O O Si O O O Si O Si Si O O O O O O O Si O Si Si O O O Si O O Si O Si O Si O O O O Si O O Si O Si O O O O Si O O Si O O Si Si O O Si Si O Si Si O O O Hf O Hf O Hf Hf Hf Hf Hf O O O O O Hf O O O O O O O Hf O Hf O Hf O Hf O O Hf O Hf O Hf O O O Hf O O O O Hf O O O O O Hf O Hf Hf O O O Hf O Hf O O O O Hf O Hf O O O O Pb O O Pb O Pb Pb O Pb O Pb O Pb O O Pb", "tags": "0111011001111001111101001101100101010000011001100000110001111011000011011112221212222212111212112221222111221211112221221212112112111111222221211111111111111111", "positions_angstrom": [[8.967, 6.445, 8.372], [7.709, 0.872, 13.196], [0.868, 3.243, 13.532], [5.009, 6.679, 9.99], [9.405, 0.626, 8.258], [8.017, 5.634, 12.544], [9.375, 4.893, 10.518], [9.169, 3.607, 6.503], [5.308, 5.463, 5.545], [4.779, 4.11, 14.422], [8.193, 8.255, 12.978], [7.574, 7.124, 12.037], [1.945, 9.84, 12.427], [7.286, 8.563, 8.136], [1.901, 3.538, 7.785], [1.505, 1.841, 10.993], [8.419, 0.631, 10.678], [2.001, 4.318, 9.173], [9.624, 0.08, 9.738], [2.733, 9.491, 9.845], [4.008, 9.13, 7.625], [3.582, 4.707, 9.339], [6.119, 5.39, 7.977], [0.86, 5.498, 9.046], [3.394, 7.76, 11.764], [8.13, 3.057, 11.8], [3.455, 10.267, 8.621], [5.508, 6.116, 16.02], [3.048, 9.294, 11.437], [6.698, 5.622, 6.426], [3.082, 10.198, 5.463], [0.544, 0.712, 10.283], [2.336, 0.606, 7.797], [7.574, 1.544, 11.756], [7.866, 4.524, 6.078], [0.834, 1.944, 12.49], [9.377, 0.523, 6.632], [7.292, 7.122, 6.07], [1.704, 3.716, 6.183], [3.676, 7.601, 5.33], [1.979, 0.696, 6.202], [4.495, 10.101, 11.549], [5.95, 7.221, 12.316], [3.804, 6.419, 7.509], [4.608, 0.813, 9.143], [3.52, 4.902, 13.691], [5.994, 1.696, 11.246], [8.884, 2.026, 6.179], [8.414, 7.812, 9.047], [9.402, 3.874, 8.089], [4.685, 5.792, 8.7], [0.396, 0.261, 6.054], [1.406, 3.301, 10.292], [2.338, 3.865, 13.261], [2.661, 4.949, 5.62], [9.754, 5.168, 8.993], [0.123, 4.007, 5.821], [10.167, 4.235, 13.043], [5.214, 4.507, 15.964], [4.12, 5.361, 12.243], [7.765, 7.322, 10.449], [7.172, 8.71, 6.502], [8.939, 4.422, 11.986], [3.132, 1.671, 11.091], [8.358, 9.813, 6.133], [4.127, 9.036, 6.008], [3.829, 6.07, 5.927], [2.122, 2.226, 5.626], [4.599, 6.724, 11.562], [4.61, 1.033, 10.769], [5.762, 9.239, 5.836], [9.538, 8.94, 9.538], [3.904, 4.005, 16.832], [7.195, 2.902, 18.652], [0.662, 8.052, 17.417], [3.742, 9.065, 23.31], [0.241, 5.184, 24.79], [1.989, 1.229, 24.414], [2.242, 9.385, 17.017], [7.238, 3.821, 23.32], [5.313, 5.085, 20.725], [1.991, 6.481, 24.418], [8.98, 5.232, 22.839], [7.242, 7.629, 24.845], [8.978, -0.019, 22.827], [0.24, 7.627, 24.841], [3.662, 9.278, 21.178], [0.24, 3.818, 23.316], [7.772, 1.596, 20.112], [7.203, 7.337, 17.636], [5.398, 3.844, 19.174], [5.493, 7.951, 23.03], [6.551, 3.725, 16.459], [1.989, 5.23, 22.835], [2.069, 9.21, 19.188], [0.11, 8.034, 19.322], [7.238, 2.376, 24.843], [7.24, 9.067, 23.31], [8.987, 2.705, 23.027], [7.294, 8.151, 19.418], [8.989, 7.951, 23.026], [0.239, 9.066, 23.312], [7.235, -0.066, 24.785], [0.26, 1.087, 20.018], [3.735, 2.495, 18.356], [0.237, 9.208, 21.136], [8.986, 1.23, 24.413], [5.488, 2.704, 23.029], [1.929, 0.106, 20.691], [5.492, 5.233, 22.837], [5.795, 6.983, 20.202], [8.882, 4.068, 18.885], [9.137, 5.066, 20.59], [0.671, 6.198, 19.911], [3.742, -0.069, 24.783], [1.992, 2.702, 23.024], [0.24, 2.374, 24.836], [9.035, 0.153, 20.662], [5.487, -0.018, 22.825], [3.741, 7.626, 24.841], [8.304, 1.818, 17.344], [1.99, 7.952, 23.026], [8.801, 6.944, 19.978], [5.492, 6.48, 24.423], [7.335, 9.392, 21.126], [5.306, 8.056, 16.765], [5.488, 1.227, 24.413], [7.258, 4.359, 21.106], [3.745, 3.897, 21.281], [0.232, -0.066, 24.783], [3.941, 7.965, 19.673], [2.17, 3.768, 18.889], [1.982, 4.773, 20.576], [5.561, 1.613, 17.964], [0.207, 3.951, 21.222], [1.28, 10.101, 15.413], [7.237, 5.184, 24.801], [8.989, 6.482, 24.422], [3.737, 2.374, 24.843], [3.74, 3.818, 23.317], [1.987, -0.021, 22.83], [3.443, 6.202, 20.362], [3.74, 5.184, 24.792], [3.442, 7.458, 17.704], [2.122, 5.666, 16.745], [2.928, 6.013, 14.679], [0.818, 2.658, 15.022], [6.694, 1.466, 15.92], [8.999, 9.387, 19.075], [2.778, 1.274, 15.021], [0.031, 10.021, 13.509], [3.248, 1.392, 20.021], [5.519, 0.54, 20.558], [2.642, 1.04, 17.328], [7.94, 6.764, 15.641], [3.975, 9.364, 16.013], [6.302, 9.555, 13.494], [6.745, 8.657, 15.492], [5.435, 9.012, 18.658], [-0.015, 2.416, 17.9]]}, "run_times": ["melt and quench of 2 cells with the learned potential PET-MAD, 64 runs (160 atoms): 1,930 to 5,071 s each on 4 vCPUs (AMD EPYC, Intel Xeon).", "r²SCAN relaxation, 128 runs (160 atoms): 90 to 915 s each on 16 vCPUs (AMD EPYC, Intel Xeon).", "HSE06 single point, 4 runs (160 atoms): 415 to 471 s each on 16 vCPUs (AMD EPYC)."]}